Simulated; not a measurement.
{"formula": "Hf4GaSnN2", "space_group": "P-6m2", "property": "Mössbauer parameters", "of": {"nucleus": "119Sn"}, "method": {"name": "r²SCAN", "program": "dft", "known_error": "In our tests its isomer shifts missed 27 measured ones by 0.12 mm/s on average, and its splittings were typically a quarter off, and too large for tin(II)."}, "notes": ["The parameters are for atoms at rest. Velocities are for the γ ray of 23.87 keV. The splitting has the sign of eQVzz, for the excited level's tabulated quadrupole moment Q of −132 mb (Stone, IAEA, INDC(NDS)-0833, 2021).", "The isomer shift is against CaSnO₃ or SnO₂, from the density at the nucleus by a straight line that is fitted to the measured shifts of 27 sites. How well it ranks similar crystals hasn't been tested.", "Spin–orbit coupling is left out, which can move the gradients at and beside Hf and Sn. In our tests it moved some heavy elements' by next to nothing, and Bi's in Bi₂Se₃ by over half."], "values": {"sites": {"Sn": {"isomer_shift_mm_per_s": 1.93, "quadrupole_splitting_mm_per_s": 1.95, "Vzz_1e21_V_per_m2": -23.6, "asymmetry": 0, "Vzz_axis": "along c"}}}, "structure": {"cell": {"a": 3.227, "c": 14.17}, "sites": [["Hf", "2g", 0, 0, 0.3317], ["Hf", "2h", "1/3", "2/3", 0.1538], ["Ga", "1a", 0, 0, 0], ["Sn", "1d", "1/3", "2/3", 0.5], ["N", "2i", "2/3", "1/3", 0.241]], "relaxed_in": "r²SCAN", "starting_structure": "a calculated one from the Open Quantum Materials Database"}, "ground_state": {"method": "r²SCAN", "program": "dft", "energy_above_hull_meV_per_atom": 77, "magnetic_order": "none"}, "notes_on_the_results": {"notes": ["By Löwdin's projections, Sn's valence shell holds 1.34 s and 2.82 p electrons, of which the p orbital along the axis of Vzz holds 1.16 electrons, and the two across it 0.83 each on average. These counts move charge from anions to cations, so they compare only between sites with like neighbours, and to about 0.03 electron. In our tests such counts followed large changes of a gradient, but not always those of about 10%. In a few test crystals an s electron was worth about +3.6 mm/s of shift, and a p electron −0.4."]}, "run_times": {"this_property": ["r²SCAN single point with electric field gradients (8 atoms, 3,750 k-points): 25 s on 16 vCPUs (AMD EPYC).", "r²SCAN single point with electric field gradients (8 atoms, 2,000 k-points): 50 s on 4 vCPUs (AMD EPYC).", "r²SCAN single point (8 atoms, 900 k-points): 45 s on 4 vCPUs (AMD EPYC).", "Together these used 13 vCPU-minutes."]}}